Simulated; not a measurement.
{"formula": "Na2PtIr2S6", "space_group": "C2/m", "property": "spin–orbit splittings at the band edges", "method": {"name": "r²SCAN with spin–orbit coupling", "program": "dft", "known_error": "In our tests on 11 semiconductors with no atom heavier than tellurium, r²SCAN's split-off energies were typically 5% under the measured ones (in Carrier and Wei, arXiv:cond-mat/0403409), while its gaps are usually too narrow, and its spin splittings have had only one test against measurement (Sakano et al., arXiv:1205.3005)."}, "notes": ["The bands, and so the gap, were made self-consistent with spin–orbit coupling, with no atom moved.", "The crystal has an inversion, which with time reversal keeps every level twofold, so no band's spins are split.", "Coordinates of k are in the reciprocal axes of the conventional cell.", "The remaining notes are on the crystal's structure and ground state.", "The gap in r²SCAN is typically 20 to 30% too narrow, by our tests."], "values": {"r²SCAN_gap_without_the_coupling_eV": 1.13, "r²SCAN_gap_with_the_coupling_eV": 1.12, "valence_top_at": "near k = (0.29, 0.42, 0.33)", "conduction_bottom_at": "near k = (0.27, 0.73, 0.21)", "valence_spin_splitting_meV": 0, "valence_spin_splitting_coefficient_α_eV_Å": 0, "conduction_spin_splitting_meV": 0, "conduction_spin_splitting_coefficient_α_eV_Å": 0}, "structure": {"cell": {"a": 6.223, "b": 10.81, "c": 6.713, "beta": 107.91}, "sites": [["Na", "4g", 0, 0.1648, 0], ["Pt", "2c", 0, 0, 0.5], ["Ir", "4h", 0, 0.3325, 0.5], ["S", "4i", 0.2724, 0, 0.3123], ["S", "8j", 0.2288, 0.1678, 0.6859]], "relaxed_in": "r²SCAN", "starting_structure": "a calculated one from the Alexandria database"}, "ground_state": {"method": "r²SCAN", "program": "dft", "energy_above_hull_meV_per_atom": 0, "magnetic_order": "none"}, "notes_on_the_results": {"notes": ["Without the coupling, neither edge is a threefold level that lies clear of the other bands, so no split-off energy is given."]}, "run_times": {"this_property": ["r²SCAN+SOC single point with band energies (11 atoms, 45 k-points, with a search for the band edges over many further k-points): 13 s on 16 vCPUs (Intel Xeon)."]}}